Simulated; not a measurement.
{"formula": "Rb3Ac2BiS6", "space_group": "C2/m", "property": "refractive index and optical absorption", "method": {"name": "r²SCAN with spin–orbit coupling, by independent particles, with the shift that would give HSE06's gap without the coupling, and without excitons, local fields or phonons", "program": "dft", "known_error": "In our tests it missed 15 measured gaps of compounds of Tl, Pb or Bi by 0.4 eV on average, mostly too low, and eight refractive indices were 4% too high."}, "notes": ["Each transition is smeared by 0.1 eV, which limits how well an onset is placed.", "The remaining notes are on the crystal's structure and ground state.", "Without spin–orbit coupling, the gap in r²SCAN+rVV10 of a compound of Pb, Bi or Po can be far wider than the real one, as it is in PbTe and Bi₂Te₃.", "With spin–orbit coupling a gap in r²SCAN+rVV10 is usually too narrow, so it needn't be nearer the real one than the gap without."], "values": {"refractive_index_at_long_wavelengths": 2.28, "electronic_permittivity": 5.21, "refractive_index_at_589_nm": 2.45, "refractive_index_at_589_nm_by_polarisation": {"perpendicular to the ab plane": 2.33, "along b": 2.51, "along a": 2.51}, "birefringence_at_long_wavelengths": 0.134, "birefringence_at_589_nm": 0.182, "abbe_number": 8.3, "onset_of_direct_absorption_at_1_per_μm_eV": 3.2, "onset_above_band_gap_eV": 0.02, "onset_of_direct_absorption_at_10_per_μm_eV": 3.2, "direct_absorption_at_589_nm_per_μm": 0, "efficiency_of_an_ideal_solar_cell_0.5_μm_thick_by_direct_absorption_percent": 2.8}, "structure": {"cell": {"a": 7.508, "b": 13.004, "c": 8.04, "beta": 108.14}, "sites": [["Rb", "2a", 0, 0, 0], ["Rb", "4g", 0, 0.3337, 0], ["Bi", "2d", 0, 0.5, 0.5], ["Ac", "4h", 0, 0.1667, 0.5], ["S", "4i", 0.2467, 0, 0.7055], ["S", "8j", 0.2295, 0.3391, 0.7059]], "relaxed_in": "r²SCAN+rVV10", "starting_structure": "a calculated one from the Alexandria database"}, "ground_state": {"method": "r²SCAN+rVV10", "program": "dft", "energy_above_hull_meV_per_atom": 3, "magnetic_order": "none"}, "notes_on_the_results": {"notes": ["Every transition is moved up by 0.46 eV, which without the coupling would make the least direct gap 3.92 eV, as in HSE06. The coupling narrows r²SCAN's least direct gap by 0.72 eV, to 2.74 eV, which the shift makes 3.20 eV. It narrows r²SCAN's band gap by 0.58 eV, and the same change turns the 3.76 eV in HSE06 into 3.18 eV.", "Up to 10 eV, the mean ε₂, smoothed by 0.1 eV, has peaks of 4.9 at 3.3 eV, 5.4 at 3.9 eV, 8.1 at 5.4 eV and 6.0 at 7.8 eV.", "Sunlight (AM1.5G) offers 1.1 mA/cm² above the band gap of 3.18 eV, of which a film 500 nm thick on a mirror, with no reflection at its front, absorbs 1.1. With only the radiative loss of a perfect absorber with that gap, a film's efficiency would be 2.8%.", "Without the coupling, by the same functional and shift, absorption would reach 1 per μm at 3.92 eV, which is 0.16 eV above its band gap of 3.76 eV; the index at 589 nm would be 2.38; the Abbe number would be 12.8; a film's efficiency would be 0.1%."]}, "run_times": {"this_property": ["r²SCAN single point, 2 runs (12 atoms): 9 s (3×3×3 k-mesh) and 23 s (5×5×5 k-mesh) on 4 vCPUs (AMD EPYC).", "r²SCAN single point with band energies, 3 runs (12 atoms, 3×3×3 k-mesh): from 13 s (bands at 75 k-points) to 14 s (bands at 78 k-points) on 16 vCPUs (AMD EPYC), summing to 40 s.", "HSE06 single point with band energies (12 atoms, 18 k-points, bands at 7 k-points): 36 s on 16 vCPUs (Intel Xeon).", "r²SCAN+SOC single point with band energies (12 atoms, 3×3×3 k-mesh, with a search for the band edges over many further k-points): 9.0 min on 16 vCPUs (Intel Xeon).", "r²SCAN+SOC single point with independent-particle optics (12 atoms, 30 k-points, 810-point k-mesh for the optics, 180 empty bands): 35 min on 32 vCPUs (Intel Xeon).", "r²SCAN single point with independent-particle optics (12 atoms, 30 k-points, 810-point k-mesh for the optics, 90 empty bands): 3.5 min on 16 vCPUs (Intel Xeon).", "r²SCAN single point with independent-particle optics (12 atoms, 45 k-points, 90 empty bands, k·p interpolation between the k-points): 12 min on 4 vCPUs (Intel Xeon).", "Together these used 23 vCPU-hours."]}}